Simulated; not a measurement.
{"film": "amorphous In–Ga–Zn oxide (In:Ga:Zn = 1:1:4)", "defect": "an oxygen vacancy", "method": "Plane-wave PAW DFT in VASP 6.6.1, with the potentials In_d, Ga_d_GW, Zn, O and H, at 450 eV, in a periodic amorphous cell of about 72 metal atoms, made self-consistent at the one k-point (¼, ¼, ¼). Each run begins with a rough one in PBEsol, which in a charged cell gives a BRMIX warning, as it starts from neutral atoms. Every run is a single point at a structure that r²SCAN relaxed in our DFT code, in a cell that a learned potential had quenched. A defect's structure is a minimum from a search about one site. It needn't be the lowest there, nor its charge the stable one. The cell has one defect for about 100 O, and a uniform background cancels any charge. Its O are matched to the perfect film's by the least movement, which also names any vacant site, and a distance from the defect is from the nearest of that site and its H. The O K edge is the absorption of X-rays by one O's 1s electron, in the dipole approximation, as the mean of three polarisations. The cell is made self-consistent, without spin, with a whole 1s electron or half of one taken from that O and from the cell, in the meta-GGA r²SCAN or LAK. With that density held, the empty levels are found at four special k-points. A line's energy is its level, plus the cost in total energy of the whole hole in the same functional, plus one constant for each method, which puts crystalline ZnO's highest peak at 537.6 eV, the median of seven published spectra, which span 1.1 eV. Lines are Gaussians, 1 eV wide at half height, and there are no vibrations or excitations of a second electron. Everything is for 528 to 548 eV. The edge is where the cross-section first reaches 0.25 Mb, the mean energy is weighted by it, and a peak is a maximum that stands out by 3% of the highest. An initial-state shift is the depth of r²SCAN's 1s level with no hole, less the mean in the perfect cell. For that, the levels of the half of the atoms that lie furthest from the defect are aligned with the perfect cell's. The O is the hydroxyl's, or at a vacancy the one within 4 Å whose level the vacancy changes most, up or down. It's compared with the O at the same site of the perfect film. A film's spectrum would be the mean over all its O. In, Ga and Zn count as bonded to O within 2.65, 2.35 and 2.5 Å, and to H within 2.45, 2.2 and 2.25, and H to O within 1.3.", "film's_making": "The film is modelled by 6 cubic, periodic and stoichiometric cells of 156 atoms, with no surface and no hydrogen of their own. A learned potential cooled each from a melt, at 10 K/ps from 1,900 to 700 K, at no pressure. 2 more of this film's cells were dropped for beginning to crystallise. r²SCAN relaxed the cells to zero pressure, though a cube keeps a shear stress of about 1 GPa, and aged them: it put a vacancy (neutral, and +2) or a proton at each O, or a hydride beside each metal atom, relaxed, undid that and relaxed again, and kept any form that was over 0.04 eV lower with no O–O or metal–metal bond. A wider search can still find lower ones. A sputtered or ALD film isn't made so, and its structure may differ.", "known_errors": "At three sites in r²SCAN with a whole hole, a 3×3×3 mesh in place of the four k-points changed the cross-section by 1% on average, and moved the edge and peaks by at most 0.1 eV, though a faint peak can come or go. No larger cell was tried, and no second code has repeated a spectrum.", "lab_check": "Six measured peaks of crystalline β-Ga₂O₃, In₂O₃ and Mg(OH)₂ were compared with our nearest ones. On the scale that we had fixed beforehand, from the highest peaks of ZnO and MgO, r²SCAN's with a whole hole were 1.0 eV off on average, or 30% of the peaks' spacing, which misses our bar of 15%. That matched different peaks of MgO, so after seeing the spectra we set the scale here on ZnO alone. On it the miss is 0.5 eV (15%) with a whole hole in either functional, which is no fresh test. Half a hole does as well on the oxides, but gives no separate first peak in the hydroxide. The heights weren't checked, and we found no measured spectrum of a film like these or of a defect.", "series": "O K edges: oxygen vacancies in amorphous In–Ga–Zn oxide (In:Ga:Zn = 1:1:4)", "cell": {"name": "cell 3, site 83", "atoms_with_no_defect": "In12 Ga12 Zn48 O84", "side_Å": 12.46, "film's_density_g/cm³": 5.7}, "charge": "0", "metals_about_the_vacant_site_in_the_perfect_film": "InGaZn", "atoms_within_4_Å_of_the_defect_or_described_below,_by_their_numbers_in_this_cell,_xyz_in_Å": "the vacant site: 0.00 0.00 0.00; Ga 15: 0.99 1.05 -0.04; Zn 34: 0.32 -1.48 -0.03; O 90: -1.28 2.01 -0.15; O 100: 0.28 -1.35 -1.97; In 2: -2.73 0.44 0.14; O 122: -2.13 -0.60 1.89; O 114: 0.98 2.08 -1.82; O 87: 2.98 0.74 -0.12; O 135: 1.34 2.64 1.18; O 154: -2.67 -0.33 -1.84; O 125: -1.36 -2.99 0.04; O 98: 1.40 -2.78 1.06; Ga 16: -0.82 2.64 -1.83; Zn 53: -0.53 -0.47 3.43; Zn 28: -1.31 -1.21 -3.15; O 120: -0.31 1.40 3.45; Zn 37: 0.53 0.91 -3.70; Zn 47: -1.18 3.57 1.03; In 9: 2.07 -1.70 -2.85; Zn 60: -2.59 -2.47 1.63; O 136: 2.47 0.92 2.94; O 137: -1.40 1.63 -3.33; Ga 14: 1.20 2.28 3.02", "about_this_form": ["In r²SCAN this form's highest filled level lies 0.3 to 0.7 eV under the conduction edge. "], "O": "atom 137", "is": "the most changed O within 4 Å", "neighbours_(and_how_many_O_each_metal_has)": "Ga at 1.90 Å (4 O), Zn at 2.02 Å (5 O), Zn at 2.07 Å (4 O), Zn at 2.10 Å (5 O)", "from_the_defect_Å": 3.96, "in_the_perfect_film": "Ga at 1.87 Å (4 O), Zn at 2.01 Å (5 O), Zn at 2.02 Å (4 O), Zn at 2.09 Å (4 O)", "moved_from_there_Å": 0.09, "initial-state_shift_in_r²SCAN_eV": -0.06, "of_which_the_change_from_the_perfect_film_eV": -0.48, "absorption_in_the_perfect_film": {"cross-section_in_Mb_at_every_0.5_eV_from_528_eV": {"r²SCAN, whole hole": "0.00 0.00 0.00 0.00 0.00 0.00 0.01 0.04 0.10 0.25 0.48 0.81 1.14 1.30 1.17 0.94 0.85 0.76 0.69 0.69 0.70 0.69 0.73 0.74 0.63 0.51 0.46 0.46 0.50 0.50 0.45 0.43 0.45 0.45 0.40 0.32 0.31 0.32 0.32 0.30 0.28", "r²SCAN, half a hole": "0.00 0.00 0.00 0.00 0.00 0.01 0.03 0.07 0.15 0.27 0.44 0.69 0.99 1.16 1.15 1.15 1.07 0.88 0.83 0.86 0.85 0.87 0.94 0.93 0.77 0.65 0.60 0.62 0.65 0.60 0.57 0.56 0.58 0.54 0.44 0.39 0.40 0.39 0.36 0.33 0.32", "LAK, whole hole": "0.00 0.00 0.00 0.00 0.00 0.00 0.01 0.04 0.12 0.27 0.52 0.85 1.13 1.24 1.08 0.89 0.81 0.71 0.65 0.66 0.67 0.67 0.72 0.72 0.61 0.49 0.44 0.44 0.48 0.50 0.45 0.42 0.43 0.43 0.38 0.32 0.31 0.32 0.32 0.29 0.28"}, "peaks_in_eV_(and_Mb)": {"r²SCAN, whole hole": "534.5 (1.30), 539.3 (0.75), 542.3 (0.51)", "r²SCAN, half a hole": "534.6 (1.17), 539.2 (0.96), 541.9 (0.65)", "LAK, whole hole": "534.4 (1.24), 539.2 (0.73), 542.4 (0.50)"}, "edge_eV": {"r²SCAN, whole hole": 532.51, "r²SCAN, half a hole": 532.44, "LAK, whole hole": 532.45}, "mean_energy_eV": {"r²SCAN, whole hole": 538.66, "r²SCAN, half a hole": 538.97, "LAK, whole hole": 538.64}}, "absorption_with_the_defect": {"cross-section_in_Mb_at_every_0.5_eV_from_528_eV": {"r²SCAN, whole hole": "0.00 0.00 0.00 0.00 0.00 0.01 0.03 0.08 0.18 0.33 0.63 0.97 1.12 1.09 0.96 0.85 0.73 0.65 0.67 0.75 0.80 0.78 0.76 0.73 0.63 0.52 0.48 0.50 0.52 0.46 0.41 0.41 0.42 0.40 0.35 0.31 0.28 0.26 0.25 0.25 0.26", "r²SCAN, half a hole": "0.00 0.00 0.00 0.00 0.01 0.03 0.07 0.13 0.21 0.36 0.61 0.85 1.01 1.07 1.07 0.99 0.83 0.73 0.77 0.94 0.99 0.95 0.96 0.93 0.79 0.66 0.66 0.67 0.62 0.56 0.52 0.53 0.55 0.49 0.43 0.37 0.33 0.30 0.28 0.29 0.32", "LAK, whole hole": "0.00 0.00 0.00 0.00 0.00 0.01 0.04 0.10 0.19 0.36 0.67 0.98 1.08 1.01 0.91 0.81 0.68 0.62 0.65 0.73 0.78 0.76 0.74 0.70 0.60 0.50 0.46 0.48 0.51 0.45 0.40 0.39 0.40 0.40 0.35 0.31 0.28 0.26 0.24 0.24 0.26"}, "peaks_in_eV_(and_Mb)": {"r²SCAN, whole hole": "534.1 (1.13), 538.0 (0.81), 541.8 (0.52)", "r²SCAN, half a hole": "534.8 (1.08), 537.9 (1.00)", "LAK, whole hole": "534.0 (1.08), 538.0 (0.78), 541.9 (0.51)"}, "edge_eV": {"r²SCAN, whole hole": 532.28, "r²SCAN, half a hole": 532.18, "LAK, whole hole": 532.21}, "mean_energy_eV": {"r²SCAN, whole hole": 538.48, "r²SCAN, half a hole": 538.74, "LAK, whole hole": 538.45}}, "change_from_the_perfect_film_eV": {"edge": {"r²SCAN, whole hole": -0.23, "r²SCAN, half a hole": -0.26, "LAK, whole hole": -0.24}, "mean energy": {"r²SCAN, whole hole": -0.19, "r²SCAN, half a hole": -0.23, "LAK, whole hole": -0.19}}, "run_times": ["r²SCAN ground state, with core levels and field gradients, in VASP, 2 runs (155 to 156 atoms): 368 to 456 s each on 16 vCPUs (AMD EPYC).", "r²SCAN single point with a core hole, and its absorption at that density, in VASP, 2 runs (155 to 156 atoms): 1,781 to 2,908 s each on 16 vCPUs (Intel Xeon).", "r²SCAN single point with half a core hole, and its absorption at that density, in VASP, 2 runs (155 to 156 atoms): 1,442 to 1,842 s each on 16 vCPUs (Intel Xeon).", "LAK single point with a core hole, and its absorption at that density, in VASP, 2 runs (155 to 156 atoms): 1,870 to 2,067 s each on 16 vCPUs (AMD EPYC, Intel Xeon).", "LAK ground state, with core levels and field gradients, in VASP, 2 runs (155 to 156 atoms): 615 to 704 s each on 16 vCPUs (AMD EPYC, Intel Xeon)."]}